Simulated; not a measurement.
{"formula": "YNiSn", "space_group": "Pnma", "property": "Mössbauer parameters", "of": {"nucleus": "119Sn"}, "method": {"name": "r²SCAN", "program": "dft", "known_error": "In our tests its isomer shifts missed 27 measured ones by 0.12 mm/s on average, and its splittings were typically a quarter off, and too large for tin(II)."}, "notes": ["The parameters are for atoms at rest. Velocities are for the γ ray of 23.87 keV. The splitting has the sign of eQVzz, for the excited level's tabulated quadrupole moment Q of −132 mb (Stone, IAEA, INDC(NDS)-0833, 2021).", "The isomer shift is against CaSnO₃ or SnO₂, from the density at the nucleus by a straight line that is fitted to the measured shifts of 27 sites. How well it ranks similar crystals hasn't been tested.", "Spin–orbit coupling is left out, which can move the gradients at and beside Sn. In our tests it moved some heavy elements' by next to nothing, and Bi's in Bi₂Se₃ by over half."], "caution": "The crystal's structure or ground state is in some doubt; see the notes after the results.", "values": {"sites": {"Sn": {"isomer_shift_mm_per_s": 1.65, "quadrupole_splitting_mm_per_s": -0.84, "Vzz_1e21_V_per_m2": 10.1, "asymmetry": 0.12, "Vzz_axis": "at 84° to its shortest bond (to Ni)"}}}, "structure": {"cell": {"a": 7.145, "b": 4.448, "c": 7.646}, "sites": [["Y", "4c", 0.0132, 0.25, 0.2029], ["Ni", "4c", 0.302, 0.25, 0.915], ["Sn", "4c", 0.1904, 0.25, 0.5871]], "relaxed_in": "r²SCAN", "starting_structure": "a measured one from the Crystallography Open Database"}, "measured": ["The measured isomer shift of its Sn atoms is 1.82 mm/s, against CaSnO₃, at 78 K, by ¹¹⁹Sn Mössbauer spectroscopy, on a polycrystal (Höting et al., Dalton Transactions, 2014).", "The measured quadrupole splitting of its Sn atoms is 0.83 mm/s, at 78 K, by ¹¹⁹Sn Mössbauer spectroscopy, on a polycrystal (Höting et al., Dalton Transactions, 2014)."], "ground_state": {"method": "r²SCAN", "program": "dft", "energy_above_hull_meV_per_atom": 0, "magnetic_order": "none"}, "notes_on_the_results": {"notes": ["By Löwdin's projections, Sn's valence shell holds 1.36 s and 3.29 p electrons, of which the p orbital along the axis of Vzz holds 1.05 electrons, and the two across it 1.12 each on average. These counts move charge from anions to cations, so they compare only between sites with like neighbours, and to about 0.03 electron. In our tests an imbalance of under 0.2 electron followed the gradient poorly. In a few test crystals an s electron was worth about +3.6 mm/s of shift, and a p electron −0.4.", "The remaining notes are on the crystal's structure and ground state.", "Learned potentials relaxed some other structures of this formula and put them higher, and DFT didn't calculate them, so one may still be lower."]}, "run_times": {"this_property": ["r²SCAN single point with electric field gradients, 2 runs (12 atoms): 11 s (400 k-points) and 17 s (770 k-points) on 16 vCPUs (AMD EPYC).", "r²SCAN single point (12 atoms, 400 k-points): 15 s on 16 vCPUs (AMD EPYC).", "Together these used 11 vCPU-minutes."]}}